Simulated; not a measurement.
{"formula": "Fr2RbEuF6", "space_group": "Fm-3m", "property": "magnetic ground state among collinear orders", "method": {"name": "r²SCAN", "program": "dft", "known_error": "On compounds whose moments are Eu's in our tests, it told rightly whether a magnet has a net moment or is an antiferromagnet in 40 of 65, gave a net moment to 25 of the 51 antiferromagnets, and gave moments to all 6 that have no magnetic order."}, "notes": ["The moments are spins alone, and a site's is that within a sphere whose radius is about 0.4 of its atom's shortest bond.", "The values with spin–orbit coupling rest on a further run, with no atom moved and the spins started along c. All the others leave it out.", "Nearly all the compounds of Fr from which the hull is built are copies of like elements' compounds, so a missing competing phase is likelier than usual.", "r²SCAN puts Eu's filled 4f levels too high, which narrows the gap of a compound of divalent Eu or closes it, and its volume can be 5% too small. It also binds trivalent Eu too weakly, by about 0.6 eV for each Eu atom beyond its usual error, in our test against measurement.", "Beside the open 4f shell of trivalent Ce, Eu or Yb, the gap in r²SCAN usually opens at the 4f levels, and was 4 to 8 times too narrow in our tests on five oxides.", "With spin–orbit coupling a gap in r²SCAN is usually too narrow, so it needn't be nearer the real one than the gap without."], "caution": "Some of these results are doubtful; see the notes after them.", "structure": {"cell": {"a": 9.804}, "sites": [["Fr", "8c", 0.25, 0.25, 0.25], ["Rb", "4a", 0, 0, 0], ["Eu", "4b", 0.5, 0.5, 0.5], ["F", "24e", 0.2734, 0, 0]], "relaxed_in": "r²SCAN", "starting_structure": "a guess, made by putting other elements into another crystal's structure, with its cell estimated from like compounds, by learned potentials and a fit to DFT's volumes"}, "values": {"magnetic_order": "ferromagnetic", "kind_of_order_is_decided_in_this_method": false, "net_moment_μB_per_formula_unit": 6.0, "magnetisation_T": 0.3, "site_moments_μB": {"Eu": 5.87}, "with_spin_orbit": {"sizes_of_spin_moments_μB": {"Eu": 5.84}, "net_spin_moment_μB_per_formula_unit": 5.97}, "without_it_on_the_same_k_points": {"sizes_of_spin_moments_μB": {"Eu": 5.87}, "net_spin_moment_μB_per_formula_unit": 6.0}, "list_of_orders_from_another_structure_or_filling": [{"order": "parallel spins", "energy_meV_per_magnetic_atom": 0}, {"order": "spins opposed in 2/3 of the Eu–Eu pairs at 6.92 Å and 2/3 at 6.95 Å", "energy_meV_per_magnetic_atom": 0.0}, {"order": "spins opposed in 2/3 of the Eu–Eu pairs at 6.92 Å and 1/3 at 6.95 Å", "energy_meV_per_magnetic_atom": 0.1}, {"order": "spins opposed in none of the Eu–Eu pairs at 6.92 Å and all at 6.95 Å", "energy_meV_per_magnetic_atom": 0.1}]}, "ground_state": {"method": "r²SCAN", "program": "dft", "energy_above_hull_meV_per_atom": 0}, "notes_on_the_results": {"notes": ["By their coarse meshes of k-points, the list's energies can be several meV off.", "The runs in the list of orders had another structure, spin state or filling of the orbitals than the ground state, so their energies don't measure the coupling of its spins.", "The lowest orders that were compared lie within 1 meV per magnetic atom of each other, so in this method the crystal would order only below about 10 K, if at all, unless other pairs of spins couple more strongly.", "Its Eu has a moment of about 6 μB, which marks it as trivalent, or nearly so. The real trivalent ion has no moment in its ground state, since its orbital moment, which is left out here, cancels its spin. r²SCAN also puts its one empty majority-spin 4f level at or just above the Fermi level, which closes any real gap or makes it far too narrow.", "The magnetic order is undecided, since the lowest states are too close to rank with confidence. One of them has opposed spins and no net moment, and the values are for another.", "This is the lowest state found from 11 collinear starts. The list's distances and energies, per Eu, are from rougher runs with fewer k-points, on one structure close to the final one. With the two compared states relaxed and with the full k-points, the best other state lies within 0.1 meV per Eu of it.", "Parallel spins gain 412 meV per Eu on leaving the crystal's symmetry, under which the electrons share a degenerate level's orbitals equally. That comes from filling some of those orbitals rather than others, together with the distortion, and mostly from the filling if the atoms hardly move.", "Spin–orbit coupling, which the search of orders leaves out, splits an f shell's levels by itself, so the real crystal may gain nothing by distorting.", "A distortion to a lower symmetry strains the crystal by up to 0.5% and shifts atoms by up to 0.08 Å, which is averaged out in the structure that is given."]}}